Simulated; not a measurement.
{"formula": "Ba2CaTe3", "space_group": "P-3m1", "property": "point defect", "of": {"defect": "La on Ba's site"}, "method": {"name": "r²SCAN+rVV10 supercell at one k-point, searched from several starting structures in PBEsol, corrected for its size, and set against HSE06's band edges", "program": "VASP 6.6.1, with our DFT code for the band edges and the permittivity, and pydefect 0.10.1 for the correction"}, "notes": ["Charges from +1 to −3 were calculated, in a supercell of 48 atoms whose images lie 9.6 Å apart. There, at one mean-value k-point, away from Γ, VASP relaxed 20 defect structures with PBEsol, and then, with r²SCAN+rVV10, the best at each charge that the defect held. A relaxation stops, often at its first step in the second functional, once it is predicted to gain under 4 meV more in the first or 8 meV in the second, and that gain is counted. One that runs out of steps may have up to 50 meV left. The size correction (after Kumagai and Oba) uses a static permittivity of 11.4 to 11.5 by axis.", "The remaining notes are on the crystal's structure and ground state.", "The gap in r²SCAN+rVV10 is typically 20 to 30% too narrow, by our tests.", "With spin–orbit coupling a gap in r²SCAN+rVV10 is usually too narrow, so it needn't be nearer the real one than the gap without."], "caution": "Some of these results are doubtful; see the notes after them.", "values": {"host_band_gap_eV": 2.18, "stable_charges": [1, 0], "transition_levels": [{"charges": "+1/0", "above_valence_band_eV": null, "below_conduction_band_eV": null}], "formation_energy_with_fermi_level_at_valence_band_top_eV": {"+1": -1.84, "0": null, "-2": 5.29, "-3": 7.77}, "formation_energy_with_fermi_level_in_mid_gap_eV": -0.75, "growth_for_these_energies": {"favours_the_defect": "most", "chemical_potentials_from_elements_at_0_K_eV": {"La": -0.03, "Ba": -0.57}, "in_equilibrium_with": ["the phases into which the crystal would decompose, in its place", "solid BaTe from the Materials Project", "solid LaTe from the Materials Project"]}, "unpaired_electrons": {"+1": 0, "0": 1}}, "structure": {"cell": {"a": 4.797, "c": 11.804}, "sites": [["Ba", "2d", "1/3", "2/3", 0.3227], ["Ca", "1a", 0, 0, 0], ["Te", "1b", 0, 0, 0.5], ["Te", "2d", "1/3", "2/3", 0.8551]], "relaxed_in": "r²SCAN+rVV10", "starting_structure": "a calculated one from the Open Quantum Materials Database"}, "ground_state": {"method": "r²SCAN+rVV10", "program": "our DFT code", "energy_above_hull_meV_per_atom": 24, "magnetic_order": "none"}, "notes_on_the_results": {"notes": ["Aligned by the mean electrostatic potential, HSE06's valence-band top lies 0.25 eV below r²SCAN+rVV10's, and its conduction-band bottom 0.19 eV above r²SCAN+rVV10's, whose gap is 1.73 eV with the supercell's settings. These values leave out spin–orbit coupling, which narrows the ground state's gap by 0.24 eV. Unless it is said below, a deep level stays put while those edges move, so its depth changes by that edge's shift.", "It isn't known whether the defect can turn negative.", "At a charge of +1, it has 6 Te at 3.29 Å, where Ba had 6 Te at 3.47 Å. At a charge of 0, with one unpaired electron and 35% of the atoms' spin on one La, it has 6 Te at 3.30 to 3.35 Å, where Ba had 6 Te at 3.47 Å.", "These energies put the crystal 24 meV per atom above its competing phases of other formulas, which is within the functional's error, so it is taken as level with them, which narrows the chemical potentials' range or fixes them.", "Where La has a partly filled d or f shell, its levels are less sure, since r²SCAN misplaces such a shell. At a charge of −1 the extra electrons spread widely from each of the search's usual starting structures that settled in PBEsol, whose conduction band lies too low. So four distorted starting structures were relaxed again at a k-point where that band lies 0.68 eV higher. None gave a settled structure with those electrons localised in the gap. A DX centre isn't ruled out.", "At a charge of 0 the electron settles on La, whose empty 4f levels r²SCAN puts too low, so that charge's energy and levels aren't settled.", "These numbers aren't settled, and are only for information. With the Fermi level at the valence-band top, the formation energy came out at 0.25 eV at a charge of 0 and 2.83 eV at −1. Counted from the valence-band top, the runs put the level (+1/0) at 2.09 eV.", "With the Fermi level less than 1.84 eV above the valence-band top its energy is below zero, so it would form until it had pushed the Fermi level back.", "At a charge of −2 and −3, where it isn't stable, the last carriers may be the band's own, which only so small a cell holds near the defect. Only the nearest neighbours are listed, so longer bonds may be left out."], "on_the_method": {"known_error": "Twenty donors' levels were 0.15 eV from measured ones on average, but the seven deeper than 0.1 eV were 0.4 off and the worst 1.4; formation energies were 0.5 eV off for Schottky and Frenkel pairs, nearly all in halides, and a like calculation of neutral oxygen vacancies was 0.8 eV off."}}, "run_times": {"this_property": ["Our DFT code, r²SCAN single point, 2 runs (6 atoms): 6 s (50 k-points) and 13 s (243 k-points) on 4 vCPUs (AMD EPYC).", "Our DFT code, r²SCAN single point with band energies, 2 runs (6 atoms, 50 k-points): 10 s (bands at 20 k-points) and 15 s (bands at 52 k-points) on 4 vCPUs (AMD EPYC).", "Our DFT code, HSE06 single point with band energies (6 atoms, 50 k-points, bands at 1 k-point): 29 s on 16 vCPUs (AMD EPYC).", "Our DFT code, r²SCAN single point with band energies (6 atoms, 72 k-points, bands at 4 k-points): 6 s on 4 vCPUs (AMD EPYC).", "Our DFT code, r²SCAN DFPT Γ-point phonons, permittivity and Born charges with their ground state (6 atoms, 72 k-points, further k-points of its own for the field's response): 21 s on 16 vCPUs (AMD EPYC).", "pydefect, finite-size charge corrections, 29 runs: 2 to 5 s each on 4 vCPUs, summing to 74 s.", "Its runs, timed or not, include those on the perfect crystal, and any on an element, but not those behind its hull of competing phases."]}}